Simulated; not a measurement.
{"series": "on α-cristobalite SiO₂(101) with 4.9 single silanols per nm²: first MCl₅ binds at O–H and loses Cl as HCl; and in this step SiH₄ swaps H for the grafted group's Cl", "what_changes": "the central atom M", "about": "These values are gathered from the members' own records, and the series may have further members that aren't given here. A pair of members is compared in the methods that have both. The methods disagree on it if two put it in opposite orders, each by more than any stated margin, and it's otherwise too close to tell if one is within that margin. Signs are counted likewise. A percentage is null where the mean size is within the margin. Agreement between methods doesn't show that they're right.", "quantities": [{"quantity": "the barrier from the lowest earlier minimum on the surface to the saddle, in eV", "methods_and_checks": [{"for": ["Mo", "W"], "about": "Plane-wave PAW DFT on slabs in the DFT code, with no zero-point terms. A learned potential proposed the structures, r²SCAN+rVV10 converged them, and any other method is a single point on those. This sort of step hasn't been checked against measurements. Where 17 of our saddles' energies from the gas were set against experiments, mostly for small molecules on silicon and metals, r²SCAN+rVV10 was off by 0.38 eV on average (70% of their mean size), and too low in 16. On the same structures the error was 0.30 eV (55%) in rev-vdW-DF2, 0.28 eV (51%) in RPBE. RPBE has no dispersion term, so can put a state that dispersion binds, as it does a large adsorbed molecule, far too high. The methods' agreement is therefore also counted without it. A value “on a cluster” is a hybrid's on the slab, corrected to the named method on a cluster that is cut from it, and so isn't independent of that hybrid's."}, {"for": ["Ta"], "about": "Plane-wave PAW DFT on slabs in the DFT code, with no zero-point terms. A learned potential proposed the structures, r²SCAN+rVV10 converged them, and any other method is a single point on those. This sort of step hasn't been checked against measurements. Where 17 of our saddles' energies from the gas were set against experiments, mostly for small molecules on silicon and metals, r²SCAN+rVV10 was off by 0.38 eV on average (70% of their mean size), and too low in 16. On the same structures the error was 0.30 eV (55%) in rev-vdW-DF2, 0.28 eV (51%) in RPBE. RPBE has no dispersion term, so can put a state that dispersion binds, as it does a large adsorbed molecule, far too high. The methods' agreement is therefore also counted without it."}], "members": [{"member": "Mo", "r²SCAN+rVV10": 0.71, "CCSD(T) on a cluster": 0.73, "HSE06-D3(BJ)": 0.59, "rev-vdW-DF2": 0.71, "RPBE": 0.75, "ωB97M-V on a cluster": 0.71}, {"member": "Ta", "r²SCAN+rVV10": 1.03, "HSE06-D3(BJ)": 0.97, "rev-vdW-DF2": 0.99, "RPBE": 0.7, "ωB97M-V": 1.11}, {"member": "W", "r²SCAN+rVV10": 0.84, "HSE06-D3(BJ)": 0.74, "rev-vdW-DF2": 0.84, "RPBE": 0.55, "ωB97M-V on a cluster": 0.86}], "agreement": {"margin": 0.03, "all methods but CCSD(T) on a cluster and RPBE and ωB97M-V on a cluster": {"on_each_member's_sign": {"agree": 3, "disagree": 0}, "on_each_pair's_order": {"agree": 3, "disagree": 0}}, "all methods": {"on_each_member's_sign": {"agree": 3, "disagree": 0}, "on_each_pair's_order": {"agree": 1, "disagree": 2}}, "HSE06-D3(BJ) against r²SCAN+rVV10": {"on_each_member's_sign": {"agree": 3, "disagree": 0}, "on_each_pair's_order": {"agree": 3, "disagree": 0}, "mean_difference": -0.0933, "mean_absolute_difference_as_percent_of_the_mean_size": 10.9, "mean_absolute_difference_in_changes_between_members_as_percent_of_their_mean_size": 18.7}, "rev-vdW-DF2 against r²SCAN+rVV10": {"on_each_member's_sign": {"agree": 3, "disagree": 0}, "on_each_pair's_order": {"agree": 3, "disagree": 0}, "mean_difference": -0.0133, "mean_absolute_difference_as_percent_of_the_mean_size": 1.6, "mean_absolute_difference_in_changes_between_members_as_percent_of_their_mean_size": 12.5}, "RPBE against r²SCAN+rVV10": {"on_each_member's_sign": {"agree": 3, "disagree": 0}, "on_each_pair's_order": {"agree": 1, "disagree": 2}, "mean_difference": -0.193, "mean_absolute_difference_as_percent_of_the_mean_size": 25.6, "mean_absolute_difference_in_changes_between_members_as_percent_of_their_mean_size": 115.6}, "ωB97M-V on a cluster against r²SCAN+rVV10": {"on_each_member's_sign": {"agree": 2, "disagree": 0}, "on_each_pair's_order": {"agree": 1, "disagree": 0}, "mean_difference": 0.01, "mean_absolute_difference_as_percent_of_the_mean_size": 1.3, "mean_absolute_difference_in_changes_between_members_as_percent_of_their_mean_size": 15.4}}}, {"quantity": "the largest rise on the whole way from the reactants to the products, any desorption included, in eV", "methods_and_checks": [{"for": ["Mo", "W"], "about": "Plane-wave PAW DFT on slabs in the DFT code, with no zero-point terms. A learned potential proposed the structures, r²SCAN+rVV10 converged them, and any other method is a single point on those. This sort of step hasn't been checked against measurements. Where 17 of our saddles' energies from the gas were set against experiments, mostly for small molecules on silicon and metals, r²SCAN+rVV10 was off by 0.38 eV on average (70% of their mean size), and too low in 16. On the same structures the error was 0.30 eV (55%) in rev-vdW-DF2, 0.28 eV (51%) in RPBE. RPBE has no dispersion term, so can put a state that dispersion binds, as it does a large adsorbed molecule, far too high. The methods' agreement is therefore also counted without it. A value “on a cluster” is a hybrid's on the slab, corrected to the named method on a cluster that is cut from it, and so isn't independent of that hybrid's."}, {"for": ["Ta"], "about": "Plane-wave PAW DFT on slabs in the DFT code, with no zero-point terms. A learned potential proposed the structures, r²SCAN+rVV10 converged them, and any other method is a single point on those. This sort of step hasn't been checked against measurements. Where 17 of our saddles' energies from the gas were set against experiments, mostly for small molecules on silicon and metals, r²SCAN+rVV10 was off by 0.38 eV on average (70% of their mean size), and too low in 16. On the same structures the error was 0.30 eV (55%) in rev-vdW-DF2, 0.28 eV (51%) in RPBE. RPBE has no dispersion term, so can put a state that dispersion binds, as it does a large adsorbed molecule, far too high. The methods' agreement is therefore also counted without it."}], "members": [{"member": "Mo", "r²SCAN+rVV10": 0.71, "CCSD(T) on a cluster": 0.73, "HSE06-D3(BJ)": 0.59, "rev-vdW-DF2": 0.71, "RPBE": 1.01, "ωB97M-V on a cluster": 0.71}, {"member": "Ta", "r²SCAN+rVV10": 1.03, "HSE06-D3(BJ)": 0.97, "rev-vdW-DF2": 0.99, "RPBE": 0.74, "ωB97M-V": 1.11}, {"member": "W", "r²SCAN+rVV10": 0.84, "HSE06-D3(BJ)": 0.74, "rev-vdW-DF2": 0.84, "RPBE": 0.67, "ωB97M-V on a cluster": 0.86}], "agreement": {"margin": 0.03, "all methods but CCSD(T) on a cluster and RPBE and ωB97M-V on a cluster": {"on_each_member's_sign": {"agree": 3, "disagree": 0}, "on_each_pair's_order": {"agree": 3, "disagree": 0}}, "all methods": {"on_each_member's_sign": {"agree": 3, "disagree": 0}, "on_each_pair's_order": {"agree": 1, "disagree": 2}}, "HSE06-D3(BJ) against r²SCAN+rVV10": {"on_each_member's_sign": {"agree": 3, "disagree": 0}, "on_each_pair's_order": {"agree": 3, "disagree": 0}, "mean_difference": -0.0933, "mean_absolute_difference_as_percent_of_the_mean_size": 10.9, "mean_absolute_difference_in_changes_between_members_as_percent_of_their_mean_size": 18.7}, "rev-vdW-DF2 against r²SCAN+rVV10": {"on_each_member's_sign": {"agree": 3, "disagree": 0}, "on_each_pair's_order": {"agree": 3, "disagree": 0}, "mean_difference": -0.0133, "mean_absolute_difference_as_percent_of_the_mean_size": 1.6, "mean_absolute_difference_in_changes_between_members_as_percent_of_their_mean_size": 12.5}, "RPBE against r²SCAN+rVV10": {"on_each_member's_sign": {"agree": 3, "disagree": 0}, "on_each_pair's_order": {"agree": 1, "disagree": 2}, "mean_difference": -0.0533, "mean_absolute_difference_as_percent_of_the_mean_size": 29.5, "mean_absolute_difference_in_changes_between_members_as_percent_of_their_mean_size": 184.4}, "ωB97M-V on a cluster against r²SCAN+rVV10": {"on_each_member's_sign": {"agree": 2, "disagree": 0}, "on_each_pair's_order": {"agree": 1, "disagree": 0}, "mean_difference": 0.01, "mean_absolute_difference_as_percent_of_the_mean_size": 1.3, "mean_absolute_difference_in_changes_between_members_as_percent_of_their_mean_size": 15.4}}}, {"quantity": "the saddle's energy from the gas, in eV", "methods_and_checks": [{"for": ["Mo", "W"], "about": "Plane-wave PAW DFT on slabs in the DFT code, with no zero-point terms. A learned potential proposed the structures, r²SCAN+rVV10 converged them, and any other method is a single point on those. This sort of step hasn't been checked against measurements. Where 17 of our saddles' energies from the gas were set against experiments, mostly for small molecules on silicon and metals, r²SCAN+rVV10 was off by 0.38 eV on average (70% of their mean size), and too low in 16. On the same structures the error was 0.30 eV (55%) in rev-vdW-DF2, 0.28 eV (51%) in RPBE. RPBE has no dispersion term, so can put a state that dispersion binds, as it does a large adsorbed molecule, far too high. The methods' agreement is therefore also counted without it. A value “on a cluster” is a hybrid's on the slab, corrected to the named method on a cluster that is cut from it, and so isn't independent of that hybrid's."}, {"for": ["Ta"], "about": "Plane-wave PAW DFT on slabs in the DFT code, with no zero-point terms. A learned potential proposed the structures, r²SCAN+rVV10 converged them, and any other method is a single point on those. This sort of step hasn't been checked against measurements. Where 17 of our saddles' energies from the gas were set against experiments, mostly for small molecules on silicon and metals, r²SCAN+rVV10 was off by 0.38 eV on average (70% of their mean size), and too low in 16. On the same structures the error was 0.30 eV (55%) in rev-vdW-DF2, 0.28 eV (51%) in RPBE. RPBE has no dispersion term, so can put a state that dispersion binds, as it does a large adsorbed molecule, far too high. The methods' agreement is therefore also counted without it."}], "members": [{"member": "Mo", "r²SCAN+rVV10": 0.43, "CCSD(T) on a cluster": 0.47, "HSE06-D3(BJ)": 0.4, "rev-vdW-DF2": 0.5, "RPBE": 1.01, "ωB97M-V on a cluster": 0.47}, {"member": "Ta", "r²SCAN+rVV10": 0.76, "HSE06-D3(BJ)": 0.61, "rev-vdW-DF2": 0.73, "RPBE": 0.74, "ωB97M-V": 0.8}, {"member": "W", "r²SCAN+rVV10": 0.54, "HSE06-D3(BJ)": 0.37, "rev-vdW-DF2": 0.56, "RPBE": 0.67, "ωB97M-V on a cluster": 0.51}], "agreement": {"margin": 0.03, "all methods but CCSD(T) on a cluster and RPBE and ωB97M-V on a cluster": {"on_each_member's_sign": {"agree": 3, "disagree": 0}, "on_each_pair's_order": {"agree": 2, "disagree": 0, "too_close_to_tell": 1}}, "all methods": {"on_each_member's_sign": {"agree": 3, "disagree": 0}, "on_each_pair's_order": {"agree": 1, "disagree": 2}}, "HSE06-D3(BJ) against r²SCAN+rVV10": {"on_each_member's_sign": {"agree": 3, "disagree": 0}, "on_each_pair's_order": {"agree": 2, "disagree": 0, "too_close_to_tell": 1}, "mean_difference": -0.117, "mean_absolute_difference_as_percent_of_the_mean_size": 20.2, "mean_absolute_difference_in_changes_between_members_as_percent_of_their_mean_size": 42.4}, "rev-vdW-DF2 against r²SCAN+rVV10": {"on_each_member's_sign": {"agree": 3, "disagree": 0}, "on_each_pair's_order": {"agree": 3, "disagree": 0}, "mean_difference": 0.02, "mean_absolute_difference_as_percent_of_the_mean_size": 6.9, "mean_absolute_difference_in_changes_between_members_as_percent_of_their_mean_size": 30.3}, "RPBE against r²SCAN+rVV10": {"on_each_member's_sign": {"agree": 3, "disagree": 0}, "on_each_pair's_order": {"agree": 1, "disagree": 2}, "mean_difference": 0.23, "mean_absolute_difference_as_percent_of_the_mean_size": 42.2, "mean_absolute_difference_in_changes_between_members_as_percent_of_their_mean_size": 181.8}, "ωB97M-V on a cluster against r²SCAN+rVV10": {"on_each_member's_sign": {"agree": 2, "disagree": 0}, "on_each_pair's_order": {"agree": 1, "disagree": 0}, "mean_difference": 0.005, "mean_absolute_difference_as_percent_of_the_mean_size": 7.2, "mean_absolute_difference_in_changes_between_members_as_percent_of_their_mean_size": 63.6}}}, {"quantity": "the adsorption energy, in eV", "methods_and_checks": [{"for": ["Mo", "W"], "about": "Plane-wave PAW DFT on slabs in the DFT code, with no zero-point terms. A learned potential proposed the structures, r²SCAN+rVV10 converged them, and any other method is a single point on those. This sort of step hasn't been checked against measurements. Where 17 of our saddles' energies from the gas were set against experiments, mostly for small molecules on silicon and metals, r²SCAN+rVV10 was off by 0.38 eV on average (70% of their mean size), and too low in 16. On the same structures the error was 0.30 eV (55%) in rev-vdW-DF2, 0.28 eV (51%) in RPBE. RPBE has no dispersion term, so can put a state that dispersion binds, as it does a large adsorbed molecule, far too high. The methods' agreement is therefore also counted without it. A value “on a cluster” is a hybrid's on the slab, corrected to the named method on a cluster that is cut from it, and so isn't independent of that hybrid's."}, {"for": ["Ta"], "about": "Plane-wave PAW DFT on slabs in the DFT code, with no zero-point terms. A learned potential proposed the structures, r²SCAN+rVV10 converged them, and any other method is a single point on those. This sort of step hasn't been checked against measurements. Where 17 of our saddles' energies from the gas were set against experiments, mostly for small molecules on silicon and metals, r²SCAN+rVV10 was off by 0.38 eV on average (70% of their mean size), and too low in 16. On the same structures the error was 0.30 eV (55%) in rev-vdW-DF2, 0.28 eV (51%) in RPBE. RPBE has no dispersion term, so can put a state that dispersion binds, as it does a large adsorbed molecule, far too high. The methods' agreement is therefore also counted without it."}], "members": [{"member": "Mo", "r²SCAN+rVV10": -0.28, "CCSD(T) on a cluster": -0.26, "HSE06-D3(BJ)": -0.19, "rev-vdW-DF2": -0.21, "RPBE": 0.54, "ωB97M-V on a cluster": -0.24}, {"member": "Ta", "r²SCAN+rVV10": -0.27, "HSE06-D3(BJ)": -0.36, "rev-vdW-DF2": -0.26, "RPBE": 0.05, "ωB97M-V": -0.3}, {"member": "W", "r²SCAN+rVV10": -0.3, "HSE06-D3(BJ)": -0.37, "rev-vdW-DF2": -0.28, "RPBE": 0.12, "ωB97M-V on a cluster": -0.35}], "agreement": {"margin": 0.03, "all methods but CCSD(T) on a cluster and RPBE and ωB97M-V on a cluster": {"on_each_member's_sign": {"agree": 3, "disagree": 0}, "on_each_pair's_order": {"agree": 0, "disagree": 0, "too_close_to_tell": 3}}, "all methods": {"on_each_member's_sign": {"agree": 0, "disagree": 3}, "on_each_pair's_order": {"agree": 0, "disagree": 0, "too_close_to_tell": 3}}, "HSE06-D3(BJ) against r²SCAN+rVV10": {"on_each_member's_sign": {"agree": 3, "disagree": 0}, "on_each_pair's_order": {"agree": 0, "disagree": 0, "too_close_to_tell": 3}, "mean_difference": -0.0233, "mean_absolute_difference_as_percent_of_the_mean_size": 29.4, "mean_absolute_difference_in_changes_between_members_as_percent_of_their_mean_size": null}, "rev-vdW-DF2 against r²SCAN+rVV10": {"on_each_member's_sign": {"agree": 3, "disagree": 0}, "on_each_pair's_order": {"agree": 0, "disagree": 0, "too_close_to_tell": 3}, "mean_difference": 0.0333, "mean_absolute_difference_as_percent_of_the_mean_size": 11.8, "mean_absolute_difference_in_changes_between_members_as_percent_of_their_mean_size": null}, "RPBE against r²SCAN+rVV10": {"on_each_member's_sign": {"agree": 0, "disagree": 3}, "on_each_pair's_order": {"agree": 0, "disagree": 0, "too_close_to_tell": 3}, "mean_difference": 0.52, "mean_absolute_difference_as_percent_of_the_mean_size": 183.5, "mean_absolute_difference_in_changes_between_members_as_percent_of_their_mean_size": null}, "ωB97M-V on a cluster against r²SCAN+rVV10": {"on_each_member's_sign": {"agree": 2, "disagree": 0}, "on_each_pair's_order": {"agree": 0, "disagree": 0, "too_close_to_tell": 1}, "mean_difference": -0.005, "mean_absolute_difference_as_percent_of_the_mean_size": 15.5, "mean_absolute_difference_in_changes_between_members_as_percent_of_their_mean_size": null}}}, {"quantity": "the reaction energy, in eV", "methods_and_checks": [{"for": ["Mo", "W"], "about": "Plane-wave PAW DFT on slabs in the DFT code, with no zero-point terms. A learned potential proposed the structures, r²SCAN+rVV10 converged them, and any other method is a single point on those. This sort of step hasn't been checked against measurements. Where 17 of our saddles' energies from the gas were set against experiments, mostly for small molecules on silicon and metals, r²SCAN+rVV10 was off by 0.38 eV on average (70% of their mean size), and too low in 16. On the same structures the error was 0.30 eV (55%) in rev-vdW-DF2, 0.28 eV (51%) in RPBE. RPBE has no dispersion term, so can put a state that dispersion binds, as it does a large adsorbed molecule, far too high. The methods' agreement is therefore also counted without it. A value “on a cluster” is a hybrid's on the slab, corrected to the named method on a cluster that is cut from it, and so isn't independent of that hybrid's."}, {"for": ["Ta"], "about": "Plane-wave PAW DFT on slabs in the DFT code, with no zero-point terms. A learned potential proposed the structures, r²SCAN+rVV10 converged them, and any other method is a single point on those. This sort of step hasn't been checked against measurements. Where 17 of our saddles' energies from the gas were set against experiments, mostly for small molecules on silicon and metals, r²SCAN+rVV10 was off by 0.38 eV on average (70% of their mean size), and too low in 16. On the same structures the error was 0.30 eV (55%) in rev-vdW-DF2, 0.28 eV (51%) in RPBE. RPBE has no dispersion term, so can put a state that dispersion binds, as it does a large adsorbed molecule, far too high. The methods' agreement is therefore also counted without it."}], "members": [{"member": "Mo", "r²SCAN+rVV10": 0.13, "CCSD(T) on a cluster": -0.06, "HSE06-D3(BJ)": 0.0, "rev-vdW-DF2": 0.2, "RPBE": -0.06, "ωB97M-V on a cluster": -0.14}, {"member": "Ta", "note": "In RPBE another of its products lies lower.", "r²SCAN+rVV10": 0.5, "HSE06-D3(BJ)": 0.4, "rev-vdW-DF2": 0.49, "RPBE": 0.17, "ωB97M-V": 0.41}, {"member": "W", "note": "In HSE06-D3(BJ) and RPBE another of its products lies lower.", "r²SCAN+rVV10": 0.22, "HSE06-D3(BJ)": 0.15, "rev-vdW-DF2": 0.26, "RPBE": 0.02}], "agreement": {"margin": 0.03, "all methods but CCSD(T) on a cluster and RPBE and ωB97M-V on a cluster": {"on_each_member's_sign": {"agree": 2, "disagree": 0, "too_close_to_tell": 1}, "on_each_pair's_order": {"agree": 3, "disagree": 0}}, "all methods": {"on_each_member's_sign": {"agree": 1, "disagree": 1, "too_close_to_tell": 1}, "on_each_pair's_order": {"agree": 3, "disagree": 0}}, "HSE06-D3(BJ) against r²SCAN+rVV10": {"on_each_member's_sign": {"agree": 2, "disagree": 0, "too_close_to_tell": 1}, "on_each_pair's_order": {"agree": 3, "disagree": 0}, "mean_difference": -0.1, "mean_absolute_difference_as_percent_of_the_mean_size": 35.3, "mean_absolute_difference_in_changes_between_members_as_percent_of_their_mean_size": 16.2}, "rev-vdW-DF2 against r²SCAN+rVV10": {"on_each_member's_sign": {"agree": 3, "disagree": 0}, "on_each_pair's_order": {"agree": 3, "disagree": 0}, "mean_difference": 0.0333, "mean_absolute_difference_as_percent_of_the_mean_size": 14.1, "mean_absolute_difference_in_changes_between_members_as_percent_of_their_mean_size": 21.6}, "RPBE against r²SCAN+rVV10": {"on_each_member's_sign": {"agree": 1, "disagree": 1, "too_close_to_tell": 1}, "on_each_pair's_order": {"agree": 3, "disagree": 0}, "mean_difference": -0.24, "mean_absolute_difference_as_percent_of_the_mean_size": 84.7, "mean_absolute_difference_in_changes_between_members_as_percent_of_their_mean_size": 37.8}}}]}